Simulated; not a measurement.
{"step": "HCOOH* → COOH* + H*", "covered_by": "(Cp)*, 2 in the cell, or 1.3 a nm²", "abbreviations": {"Cp": "cyclopentadienyl, C5H5"}, "face": "Ru(0001)", "about": "Part of a network of reactions for the thermal atomic layer deposition of Ru on itself. The slab was cut from the crystal at rev-vdW-DF2's lattice (a = 2.711, c = 4.276 Å), and is 6.4 Å thick, with its lowest 50% of atoms held. In rev-vdW-DF2's tests of this slab with Cl, CO and an adatom, a finer k-mesh than the energies' moved an energy of adsorption by up to 0.01 eV (0.5%), a wider cell (where the site was the same) by 0.01 eV (0.6%), and more held layers by 0.07 eV (3.3%), where the percentages are of those energies' mean size.", "method": "Plane-wave PAW DFT in our DFT code. rev-vdW-DF2 made the structures and vibrations, from starts that learned potentials proposed, and r²SCAN+rVV10, optB88-vdW and RPBE are single points on those structures. optB88-vdW is close kin to rev-vdW-DF2, so their agreement shows little. RPBE has no dispersion, so it binds large fragments too weakly, to the slab and to each other. A star marks what is adsorbed. Energies are electronic, with no zero-point energy unless they say so. PET-MAD ran with D3 dispersion. The slab is Ru100, with its lowest 50 atoms held, in a cell of 1.59 nm² by 22.5 Å, with a dipole correction. Its k-mesh is 2×2 shifted for structures and 3×3 shifted for energies, which are extrapolated from a Gaussian smearing of 0.2 eV. Each energy had a search for lower electronic states. rev-vdW-DF2's also tested for a magnet, and the other methods have spin only where it found one. In a bond or a structure the slab's atoms are marked (s) and the layer's (l), and z is from the slab's highest atom under the layer alone. Atoms count as bonded within 1.22 times the sum of their covalent radii plus 0.1 Å, and hollows of different stacking aren't told apart. Wavenumbers are with the slab held still, so by the reduced mass the stretch of a bond to one of its atoms is too low, by up to about half where that atom is much the lighter. The layer is held still too, so the stretch of a heavy atom's bond to one of its light atoms can be several times too low. The layer's copies are spectators, and whatever the equation names is added to them. Every structure has that same count, which stay whole on the slab but are arranged anew, and its energy is taken against the layer alone, as its own search arranged it, which needn't be the lowest way. What is added can squeeze the spectators into the rest of a small cell, which can cost more than on a wide face at this coverage. Only a metal atom that is added, bare or in a complex, may bond to spectators, and not if one of its ligands is their like. Any other bond to one counts as another species, and so as another step. Whether such a layer would form, or last at a process's temperature, isn't tested here. Each reactant and product is at its lowest found, in a cell of its own with the whole layer.", "the_layer_alone_in_rev-vdW-DF2": {"copies_by_their_bonds": {"C to 1 Ru (×5)": 2}}, "search": "The learned potential PET-MAD began 18 scans and 40 guesses with the bonds half made, tried tops in 64 further arrangements of the spectators, and refined the lowest. DFT tried 3 of its lowest paths, and a lower one may exist. Moves between sites, of the spectators too, are taken to be faster than the step.", "known_errors": ["Against 15 barriers of small molecules on Ru, Rh, Ir and NiAl, derived from measurements (three are those of functionals that match molecular beams, one of them RPBE), the mean absolute error was 0.41 eV (46% of the mean size) in rev-vdW-DF2, 0.50 (55%) in r²SCAN+rVV10, 0.35 (39%) in optB88-vdW and 0.16 (18%) in RPBE. On average rev-vdW-DF2 put the 7 from the gas 0.56 eV (77%) too low, the 5 splittings on the surface 0.29 eV (31%) too low and the 3 recombinations 0.28 eV (22%) too high. In rev-vdW-DF2, 29 differences between them of over 0.2 eV (0.87 on average) were 58% off, and 86% had the right sign. So rev-vdW-DF2 missed our pass mark (0.2 eV and 25%, with differences under 50% off and 85% right in sign). RPBE met it. Trends between faces are barely tested. No measured case had a halogen, a precursor or a large ligand, or was on Mo or a silicide.", "That check is of clean faces. Among spectators only two values were checked, water's binding among O on Ru and CO's barrier to burning among O on Rh (with 0.44 of a layer, against the measured 0.5), and the mean absolute error was 0.18 eV (20% of the mean size) in rev-vdW-DF2, 0.33 (37%) in r²SCAN+rVV10, 0.18 (21%) in optB88-vdW and 0.27 (30%) in RPBE. These are too few for a pass.", "A lower arrangement may exist. A fragment that is no step's reactant has seldom had such a start.", "Of 161 random states and tops on covered faces, a search twice as long from another seed found one lower by over 0.1 eV for 29 (18%), by 1.12 eV at most, and only a higher one for 25. It found one for 1 of the 2 that had none.", "In 14 random cases with no spin in the narrower cells, VASP's r²SCAN+rVV10 gave the saddles' heights over their two ends within 0.008 eV of this program's on average (1.0% of their mean size), and 0.04 eV at worst."], "outcome": "The top is a saddle that was converged on DFT's forces, with a negative curvature along its mode. DFT relaxations from its two sides gave the structures before and after it. Those could stop at 0.05 eV/Å, so either may be a shelf and no true minimum.", "top_above_the_reactants_eV": {"covered": {"rev-vdW-DF2": 0.26, "r²SCAN+rVV10": 0.11, "optB88-vdW": 0.37, "RPBE": 0.56, "range": "0.45 eV, 138% of their mean size (0.26 eV without RPBE)"}, "clean": {"rev-vdW-DF2": 0.22, "r²SCAN+rVV10": 0.06, "optB88-vdW": 0.34, "RPBE": 0.55}}, "top_above_the_free_molecule_eV": {"covered": {"rev-vdW-DF2": -0.57, "r²SCAN+rVV10": -0.9, "optB88-vdW": -0.5, "RPBE": 0.49, "range": "1.39 eV, 226% of their mean size (0.40 eV without RPBE)", "signs": "differ, but only by RPBE's"}, "clean": {"rev-vdW-DF2": -0.62, "r²SCAN+rVV10": -0.96, "optB88-vdW": -0.52, "RPBE": 0.36}}, "top_above_the_products_eV": {"covered": {"rev-vdW-DF2": 1.11, "r²SCAN+rVV10": 1.09, "optB88-vdW": 1.13, "RPBE": 1.12, "range": "0.04 eV, 4% of their mean size (0.04 eV without RPBE)"}, "clean": {"rev-vdW-DF2": 0.96, "r²SCAN+rVV10": 0.91, "optB88-vdW": 0.98, "RPBE": 1.09}}, "reaction_energy_eV": {"covered": {"rev-vdW-DF2": -0.85, "r²SCAN+rVV10": -0.98, "optB88-vdW": -0.76, "RPBE": -0.56, "range": "0.42 eV, 53% of their mean size (0.22 eV without RPBE)", "signs": "agree"}, "clean": {"rev-vdW-DF2": -0.73, "r²SCAN+rVV10": -0.86, "optB88-vdW": -0.64, "RPBE": -0.55}}, "rise_of_the_top_from_the_clean_face_eV": {"rev-vdW-DF2": 0.05, "r²SCAN+rVV10": 0.06, "optB88-vdW": 0.02, "RPBE": 0.13, "range": "0.11 eV, of values near zero (0.04 eV without RPBE)", "signs": "too near zero to tell"}, "rates": {"about": "By transition-state theory, at kT/h over the highest in free energy of the top and the two sides, with no tunnelling, diffusion or count of equivalent paths. Where two fragments meet, a constant is per site, and is to be multiplied by both coverages. The adsorbate's atoms vibrate harmonically on a rigid slab, with imaginary modes and those under 50 cm⁻¹ raised to that, which understates the entropy of what is loosely bound. They leave out the layer's own vibrations and the entropy of its arrangements.", "°C": [200, 300, 400], "forward": {"rev-vdW-DF2_zero_point_change_to_the_top_eV": -0.13, "rev-vdW-DF2_prefactor_over_the_top_at_300_°C_per_s": "1.5e+12", "log10_rate_constant_per_s": {"rev-vdW-DF2": [10.7, 11.0, 11.2], "r²SCAN+rVV10": [12.3, 12.3, 12.4], "optB88-vdW": [9.5, 10.0, 10.4], "RPBE": [7.5, 8.3, 9.0], "range": [4.8, 4.0, 3.4], "range_without_RPBE": [2.8, 2.3, 2.0]}}, "backward": {"rev-vdW-DF2_zero_point_change_to_the_top_eV": -0.04, "rev-vdW-DF2_prefactor_over_the_top_at_300_°C_per_s": "7.7e+12", "log10_rate_constant_per_s": {"rev-vdW-DF2": [1.3, 3.4, 4.9], "r²SCAN+rVV10": [1.6, 3.7, 5.1], "optB88-vdW": [1.2, 3.3, 4.8], "RPBE": [1.2, 3.3, 4.8], "range": [0.4, 0.4, 0.3], "range_without_RPBE": [0.4, 0.4, 0.3]}}, "from_the_gas": {"about": "Of an ideal gas that is trapped at every collision, and then either leaves or takes this step, on 15 sites a nm². It assumes a free way to where the path begins, which may be a ready hole in the layer, so the real chance may be orders of magnitude lower.", "collisions_per_site_and_s_at_10_Pa": [12000.0, 11000.0, 10000.0], "log10_chance_per_collision_if_the_way_in_is_free": {"rev-vdW-DF2": [0.0, 0.0, -0.1], "r²SCAN+rVV10": [0.0, 0.0, 0.0], "optB88-vdW": [0.0, -0.1, -0.3], "RPBE": [-8.8, -8.0, -7.3], "range": [8.8, 8.0, 7.3], "range_without_RPBE": [0.0, 0.1, 0.3]}}}, "in_rev-vdW-DF2": {"apart": {"HCOOH*": "O to 1 Ru", "H*": "H to 3 Ru", "COOH*": "O to 1 Ru; C to 1 Ru"}, "along_the_path": {"before": {"eV_against_the_top_on_the_structures_mesh": -0.02, "parting_C2–H3_Å": 1.19, "bonded": "O to 1 Ru (×2); C to 3 Ru; H to 1 Ru"}, "top": {"eV_against_the_top_on_the_structures_mesh": 0.0, "parting_C2–H3_Å": 1.37, "bonded": "O to 1 Ru (×2); C to 3 Ru; H to 1 Ru"}, "after": {"eV_against_the_top_on_the_structures_mesh": -0.73, "parting_C2–H3_Å": 2.92, "bonded": "O to 1 Ru (×2); C to 3 Ru; H to 3 Ru"}}, "at_the_top": {"bonds_to_the_slab_Å": {"O1–Ru(s)": [2.2], "C2–Ru(s)": [2.06, 2.35, 2.51], "H3–Ru(s)": [1.75], "O4–Ru(s)": [2.32]}, "own_bonds_Å": {"O1–C2": 1.28, "C2–H3": 1.37, "C2–O4": 1.44, "O4–H5": 0.98}, "bader_charge_e": -0.6, "bader_charges_e": {"O1": -1.1, "C2": 0.97, "H3": -0.01, "O4": -1.02, "H5": 0.57}, "work_function_eV": {"the_layer_alone": 4.33, "with_it": 4.2}, "wavenumbers_cm-1": "398i 104 157 197 244 316 523 597 716 721 828 1156 1340 1687 3502", "to_the_nearest_spectators_Å": ["O1–H(l) 2.29", "O4–H(l) 2.87"], "structure_Å": "O1 0.00 0.00 2.06; C2 -1.00 0.65 1.60; H3 -2.23 0.06 1.78; O4 -1.14 1.97 2.16; H5 -0.31 2.10 2.68; Ru(s) 0.57 0.10 -0.06; Ru(s) -2.23 0.11 0.03; Ru(s) -0.84 2.51 -0.08; H(l) 1.61 -1.57 2.50; H(l) -1.08 4.83 2.39"}}, "notes": ["Some of the clean face's values are from a cell of another width."], "doubts": ["The barrier to getting through the layer from the gas has no estimate here, and may be what limits this step."], "run_times": ["a search for a fragment's layers with the learned potential PET-MAD (180 atoms): 3,117 s on 16 vCPUs (AMD EPYC).", "anneals by molecular dynamics, and relaxations with a learned potential, and not DFT (120 atoms): 111 s on one shared H100.", "relaxations with a learned potential, and not DFT (120 atoms): 2 s on one shared H100.", "rev-vdW-DF2 relaxation of a slab in our DFT code, 4 runs (120 atoms): 376 to 642 s each on 16 vCPUs (AMD EPYC).", "rev-vdW-DF2 single point on a slab in our DFT code, with a search for lower electronic states, 4 runs (120 to 125 atoms): 217 to 1,470 s each on 16 vCPUs (AMD EPYC, Intel Xeon).", "a search for a fragment's poses with the learned potential PET-MAD (105 atoms): 618 s on 16 vCPUs (AMD EPYC).", "a search for a step's saddles with the learned potential PET-MAD, 2 runs (105 to 125 atoms): 1,559 to 2,418 s each on 16 vCPUs (AMD EPYC, Intel Xeon).", "a search for a fragment's poses among spectators with the learned potential PET-MAD (125 atoms): 658 s on 16 vCPUs (Intel Xeon).", "rev-vdW-DF2 search for a saddle and its ends in our DFT code, with the learned potential PET-MAD choosing the steps (125 atoms): 1,585 s on 16 vCPUs (AMD EPYC).", "r²SCAN+rVV10 single point on a slab in our DFT code, with a search for lower electronic states, 2 runs (120 to 125 atoms): 406 to 756 s each on 16 vCPUs (AMD EPYC, Intel Xeon).", "optB88-vdW single point on a slab in our DFT code, with a search for lower electronic states, 2 runs (120 to 125 atoms): 191 to 198 s each on 16 vCPUs (AMD EPYC, Intel Xeon).", "RPBE single point on a slab in our DFT code, with a search for lower electronic states, 2 runs (120 to 125 atoms): 87 to 110 s each on 16 vCPUs (AMD EPYC).", "rev-vdW-DF2 force constants of an adsorbate by finite differences in our DFT code (125 atoms): 1,599 s on 16 vCPUs (Intel Xeon)."]}